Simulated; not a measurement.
{"formula": "CaMnCoSi2", "space_group": "I-4m2", "property": "magnetic moments under pressure", "method": {"name": "r²SCAN, from cells of slightly less and more volume with the shape and atoms relaxed, at 0 K", "program": "dft", "known_error": "In our tests of r²SCAN on three strongly magnetic metals, the net moment's fall with pressure was within 12% of the measured one in two of them, but three times too small in YFe₂, and in 29 crystals whose d ln m/d ln V was 1 or more, another meta-GGA found no magnetic order in half, and typically differed by a factor of two in the rest."}, "notes": ["The remaining notes are on the crystal's structure and ground state.", "r²SCAN puts the magnetic metals Cr, Fe and Co too low in energy beside many of their compounds, so one that has been made can seem unstable, most of all where that element is among its competing phases.", "r²SCAN can give a metal moments that are too large, or that the real one lacks, and can choose the wrong order."], "values": {"log_moment_slope_with_log_volume": 2.44, "hydrostatic_bulk_modulus_GPa": 86.4}, "structure": {"cell": {"a": 3.949, "c": 10.146}, "sites": [["Ca", "2a", 0, 0, 0], ["Mn", "2c", 0, 0.5, 0.25], ["Co", "2d", 0, 0.5, 0.75], ["Si", "4e", 0, 0, 0.3757]], "relaxed_in": "r²SCAN", "starting_structure": "a calculated one from the Alexandria database"}, "ground_state": {"method": "r²SCAN", "program": "dft", "energy_above_hull_meV_per_atom": 45, "magnetic_order": "ferrimagnetic"}, "notes_on_the_results": {"notes": ["With 2% less and more volume (steps of 0.02 in ln V), and the shape and atoms relaxed, in the same magnetic order, the pressure changes by +1.83 and −1.63 GPa, which is a bulk modulus of 86.4 GPa. Each 1% of volume changes a by 0.40% and c by 0.19%.", "The integral of the spin density's size, which is 0.86 μB per atom, changes by −4.70% when squeezed and by +5.05% when stretched, so d ln m/d ln V is 2.44. The net moment changes by +0.036 and −0.043 μB per formula unit."]}, "run_times": {"this_property": ["r²SCAN relaxation in a fixed cell, 5 runs (5 atoms, 1,125 k-points, spin-polarised): from 11 s (1 step) to 16 s (3 steps) on 16 vCPUs (AMD EPYC), summing to 65 s."]}}